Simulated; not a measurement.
{"formula": "Mg4Pd2Pt", "space_group": "R-3m", "property": "relaxed structure and formation energy", "method": {"name": "r²SCAN", "program": "our DFT code", "known_error": "On alloys and other crystals with few anions or none in our tests, it missed measured formation enthalpies by 0.05 eV per atom and volumes by 1.5% on average. Its competing phases and elements may have used any of our builds. Put on one zero, their energies agreed within 0.13 meV per atom in nine of ten, but about one magnetic run in fifty ended in another state."}, "notes": ["A learned potential took the relaxation's first steps, and DFT finished it. No distortion of lower symmetry was looked for, except any that an order of spins or orbitals brings, so the crystal may be unstable against one.", "The values with spin–orbit coupling rest on a further run, with no atom moved. All the others leave it out. In our tests on six compounds, our DFT code and VASP differed by 0.01 eV per atom on average in the coupling's effect on the formation energy.", "The hull is built from a list of measured and predicted phases of these elements, in the same method. Most of those were relaxed by a learned potential and then loosely by DFT, which in a few left the potential's cell as it was.", "In our tests the cohesive energies of 22 transition metals missed by 0.4 eV per atom on average, and a compound carries its elements' errors in proportion.", "The states at the Fermi level are averaged over about 0.1 eV.", "A label such as Mg1 counts that element's sites, in the structure's order.", "The formation energy is relative to hcp Mg, fcc Pd (ferromagnetic in r²SCAN, unlike the real metal; the moments lower that metal by about 10 meV per Pd atom) and fcc Pt.", "Our list of phases has no other structure of this formula, so none was compared."], "structure": {"cell": {"a": 4.466, "c": 21.397}, "sites": [["Mg", "6c", 0, 0, 0.1276], ["Mg", "6c", 0, 0, 0.3797], ["Pd", "6c", 0, 0, 0.2542], ["Pt", "3a", 0, 0, 0]], "relaxed_in": "r²SCAN", "before_relaxation": {"source": "a calculated one from the Alexandria database", "space_group": "R-3m", "cell": {"a": 4.502, "c": 21.561}, "sites": [["Mg", "6c", 0, 0, 0.1276], ["Mg", "6c", 0, 0, 0.3792], ["Pd", "6c", 0, 0, 0.2535], ["Pt", "3a", 0, 0, 0]]}}, "values": {"formation_energy_eV_per_atom": -0.647, "energy_above_hull_meV_per_atom": 80, "cohesive_energy_eV_per_atom": 3.61, "band_gap_eV": 0.0, "states_at_fermi_level_per_eV_per_atom": 0.37, "unenhanced_sommerfeld_coefficient_mJ_per_K2_per_mol_of_atoms": 0.87, "density_g_per_cm3": 6.81, "volume_Å3_per_atom": 17.6, "magnetic_order": "none", "formation_energy_with_spin_orbit_eV_per_atom": -0.632, "band_gap_with_spin_orbit_eV": 0.0, "states_at_fermi_level_with_spin_orbit_per_eV_per_atom": 0.36, "dimensions_of_bonding": 3, "is_polar": false, "nearest_neighbours_Å": {"Mg–Pd": 2.67, "Mg–Pt": 2.73}, "neighbours": {"Mg1": "4 Pd (1 at 2.71 and 3 at 2.78 Å), 1 Pt at 2.73 Å and 6 Mg (3 at 3.07 and 3 at 3.11 Å)", "Mg2": "4 Pd (3 at 2.67 and 1 at 2.68 Å), 3 Pt at 2.76 Å and 3 Mg at 3.11 Å", "Pd": "8 Mg at 2.67 to 2.78 Å and 3 Pt at 3.08 Å", "Pt": "8 Mg (2 at 2.73 and 6 at 2.76 Å) and 6 Pd at 3.08 Å"}, "lowest_mixture_of_other_formulas": [{"formula": "MgPd", "space_group": "Pm-3m", "share_of_atoms": 0.571, "formation_energy_eV_per_atom": -0.717, "structure_is_from": "the Materials Project"}, {"formula": "Mg2Pt", "space_group": "I4/mcm", "share_of_atoms": 0.429, "formation_energy_eV_per_atom": -0.739, "structure_is_from": "the Materials Project"}], "energy_above_that_mixture_meV_per_atom": 80}, "notes_on_the_results": {"notes": ["No lower state came from starting with parallel spins."]}, "run_times": {"relaxation_and_ground_state": ["The learned potential PET-MAD, first guess at the structure, which DFT may not use (7 atoms): 10 s on 4 vCPUs (Intel Xeon).", "Our DFT code, r²SCAN single point, 5 runs (7 atoms): from 7 s (256 k-points, light settings) to 13 s (864 k-points) on 4 vCPUs (AMD EPYC), summing to 48 s.", "Our DFT code, r²SCAN relaxation (7 atoms, 338 k-points, 5 steps): 14 s on 4 vCPUs (AMD EPYC).", "Our DFT code, r²SCAN single point with band energies (7 atoms, 392 k-points, bands at 180 k-points): 18 s on 4 vCPUs (AMD EPYC).", "Our DFT code, r²SCAN single point with density of states (7 atoms, 196 k-points, 1,568-point k-mesh for the density of states): 10 s on 4 vCPUs (AMD EPYC).", "Our DFT code, r²SCAN+SOC single point with density of states (7 atoms, 196 k-points, 1,568-point k-mesh for the density of states): 21 s on 16 vCPUs (AMD EPYC).", "Together these used 12 vCPU-minutes."]}}